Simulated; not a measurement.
{"formula": "Y2Ir3ZnGe4", "space_group": "P-4m2", "property": "optical response and colour of a metal", "method": {"name": "r²SCAN", "program": "dft", "known_error": "In our tests on 21 metals, its reflectance near 633 nm missed the measured one by 4 percentage points in the median, but by 19 to 28 in copper, TiN and AuAl₂, and in an earlier test by 38 in VN."}, "notes": ["The spectrum is that of independent particles, without local fields or spin–orbit coupling. The free electrons' damping isn't calculated, but taken as 0.1 eV. The transitions between bands are smeared by 0.1 eV, and their lifetimes, which would smooth peaks and dips, are left out.", "A reflectance is a flat surface's at normal incidence, and the colour is that of its mirror reflection in daylight. They and ε are means over polarisations. The film is free-standing and has that mean ε, and the sunlight is AM1.5G. The sphere is far smaller than the wavelength, and a value for a range is a mean over photon energy.", "The lowest plasmon is taken as the first energy at which ε₁ rises through zero with an ε₂ under 2, or under 5 if that zero is sharp. The strongest peak of energy loss can lie far higher. Over 8 eV ε₁ often grazes zero, so the plasmon can be many eV wide, and another zero could have counted. Its energy hasn't been tested against measurement."], "structure": {"cell": {"a": 4.177, "c": 10.274}, "sites": [["Y", "2g", 0, 0.5, 0.2556], ["Ir", "1a", 0, 0, 0], ["Ir", "2g", 0, 0.5, 0.6264], ["Zn", "1b", 0.5, 0.5, 0], ["Ge", "1c", 0.5, 0.5, 0.5], ["Ge", "1d", 0, 0, 0.5], ["Ge", "2g", 0, 0.5, 0.8603]], "relaxed_in": "r²SCAN", "starting_structure": "a calculated one from the Alexandria database"}, "values": {"unscreened_plasma_energy_of_free_electrons_eV": 4.27, "least_unscreened_plasma_energy_over_polarisations_eV": 2.55, "polarisation_of_plasmon_and_onset": "across c", "lowest_plasmon_eV": 17.68, "interband_onset_eV": null, "reflectance_percent": {"450 nm": 38, "550 nm": 45, "633 nm": 55, "650 nm": 57}, "permittivity_at_633_nm": {"ε1": -5.0, "ε2": 12}, "interband_ε2": {"0.5 eV": 70, "0.75 eV": 52, "1 eV": 35, "1.25 eV": 24, "1.5 eV": 20, "2 eV": 11, "3 eV": 10, "5 eV": 8.3}, "plasmonic_quality_−ε1/ε2_at_633_nm": 0.41, "colour_CIELAB": {"L*": 73, "a*": 5, "b*": 8, "C*": 10}, "sunlight_absorbed_by_an_opaque_piece_percent": 42, "daylight_through_a_10_nm_film_percent": 39, "width_of_hyperbolic_range_eV": 0.0, "absorption_of_a_small_sphere_in_water_um2_per_um3": {"400 to 700 nm": 21, "700 to 1350 nm": 5.8}, "mean_interband_ε2_from_800_to_2500_nm": 37}, "ground_state": {"method": "r²SCAN", "program": "dft", "energy_above_hull_meV_per_atom": 75, "magnetic_order": "none"}, "notes_on_the_results": {"notes": ["The free electrons' plasma energy is 4.27 eV (4.9 across c and 2.6 along c). The plasmon is given for light polarised across c, where the crystal conducts best. That polarisation's ε₁ first rises through zero at 2.26 eV, but with an ε₂ of 9.3 that is too damped to count as a plasmon. The lowest zero that is sharp, or has little loss, is the plasmon at 17.68 eV.", "For light polarised across c, the ε₂ of the transitions between bands is already over 1 at 0.3 eV, the lowest energy that is looked at, so no onset is given. A clear window, in which it stays under 1 just above the plasmon, is looked for only where the plasmon lies under 5 eV.", "At 633 nm, depending on the polarisation, it reflects 52% across c and 61% along c, a contrast of 9 points.", "The absorption of a small sphere of it in water has no strong, clear peak between 0.5 and 5 eV, but rises to 45 μm² per μm³ by 5 eV. The sphere's plasmon needs ε₁ near −3.5 and a small ε₂.", "From 6.65 eV to 7.35 eV, ε₁ is negative for one polarisation and positive for another, and that is the widest of several such stretches. But to count as hyperbolic it has to be larger in size than ε₂ in both, and no such range is 0.05 eV wide. Within that stretch it comes nearest at 6.88 eV, where ε is 0.87 + 8.2i across c and −1.6 + 8.0i along c."]}, "run_times": {"this_property": ["r²SCAN single point with independent-particle optics (10 atoms, 384 k-points, 192-point k-mesh for the optics, 152 bands, k·p interpolation between the k-points): 71 s on 4 vCPUs (AMD EPYC)."]}}